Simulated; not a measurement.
{"series": "NCCN* → 2 CN*, on the clean faces of conductors", "what_changes": "the face", "about": "These values are gathered from the members' own records, and the series may have further members that aren't given here. A pair of members is compared in the methods that have both. The methods disagree on it if two put it in opposite orders, each by more than any stated margin, and it's otherwise too close to tell if one is within that margin. Signs are counted likewise. A percentage is null where the mean size is within the margin. Agreement between methods doesn't show that they're right.", "quantities": [{"quantity": "the reaction's energy, in eV", "methods_and_checks": ["Plane-wave PAW DFT. rev-vdW-DF2 made the structures and vibrations, from starts that learned potentials proposed, and r²SCAN+rVV10, optB88-vdW and RPBE are single points on those structures. optB88-vdW is close kin to rev-vdW-DF2, so their agreement shows little, and RPBE has no dispersion, so it binds large fragments too weakly. A star marks what is adsorbed. Each fragment is alone in its cell on a clean face, where a film that grows is crowded and rough. Energies are electronic, with no zero-point energy unless they say so. Against 9 binding energies of H, O and small molecules on Ru, Rh and Ir, derived from measurements, the mean absolute error was 0.33 eV (29% of the mean size) in rev-vdW-DF2, 0.49 (43%) in r²SCAN+rVV10, 0.33 (29%) in optB88-vdW and 0.29 (25%) in RPBE. In rev-vdW-DF2, all of them were too strong. RPBE's error is mostly that of NH₃ and two alkanes, which it binds too weakly or not at all. In rev-vdW-DF2, 7 differences between them of over 0.2 eV (0.61 on average) were 25% off, and 100% had the right sign. So rev-vdW-DF2 missed our pass mark (0.2 eV and 25%, with differences under 50% off and 85% right in sign). Trends between faces are barely tested. No measured case had a halogen, a precursor or a large ligand, or was on Mo or a compound. No measured case had B, Si, P, a bare cluster or a C–C scission, and the error in an energy of formation grows with each atom."], "members": [{"member": "Ir(111)", "rev-vdW-DF2": -0.45, "r²SCAN+rVV10": -0.72, "optB88-vdW": -0.45, "RPBE": -0.33}, {"member": "Ir(211)", "rev-vdW-DF2": -1.45, "r²SCAN+rVV10": -1.68, "optB88-vdW": -1.24, "RPBE": -1.01}, {"member": "Mo(110)", "rev-vdW-DF2": -1.04, "r²SCAN+rVV10": -1.12, "optB88-vdW": -1.1, "RPBE": -1.1}, {"member": "Mo(321)", "rev-vdW-DF2": -1.31, "r²SCAN+rVV10": -1.52, "optB88-vdW": -1.33, "RPBE": -1.43}, {"member": "Rh(111)", "rev-vdW-DF2": -0.64, "r²SCAN+rVV10": -0.94, "optB88-vdW": -0.57, "RPBE": -0.34}, {"member": "Rh(211)", "rev-vdW-DF2": -1.85, "r²SCAN+rVV10": -1.99, "optB88-vdW": -1.81, "RPBE": -1.77}, {"member": "Ru(0001)", "rev-vdW-DF2": -1.17, "r²SCAN+rVV10": -1.44, "optB88-vdW": -1.12, "RPBE": -0.93}, {"member": "Ru(10-15)", "rev-vdW-DF2": -1.91, "r²SCAN+rVV10": -2.01, "optB88-vdW": -1.9, "RPBE": -2.02}], "agreement": {"margin": 0.05, "all methods but RPBE": {"on_each_member's_sign": {"agree": 8, "disagree": 0}, "on_each_pair's_order": {"agree": 25, "disagree": 1, "too_close_to_tell": 2}}, "all methods": {"on_each_member's_sign": {"agree": 8, "disagree": 0}, "on_each_pair's_order": {"agree": 23, "disagree": 3, "too_close_to_tell": 2}}, "r²SCAN+rVV10 against rev-vdW-DF2": {"on_each_member's_sign": {"agree": 8, "disagree": 0}, "on_each_pair's_order": {"agree": 27, "disagree": 0, "too_close_to_tell": 1}, "mean_difference": -0.2, "mean_absolute_difference_as_percent_of_the_mean_size": 16.3, "mean_absolute_difference_in_changes_between_members_as_percent_of_their_mean_size": 15.9}, "optB88-vdW against rev-vdW-DF2": {"on_each_member's_sign": {"agree": 8, "disagree": 0}, "on_each_pair's_order": {"agree": 26, "disagree": 1, "too_close_to_tell": 1}, "mean_difference": 0.0375, "mean_absolute_difference_as_percent_of_the_mean_size": 4.7, "mean_absolute_difference_in_changes_between_members_as_percent_of_their_mean_size": 14.3}, "RPBE against rev-vdW-DF2": {"on_each_member's_sign": {"agree": 8, "disagree": 0}, "on_each_pair's_order": {"agree": 24, "disagree": 3, "too_close_to_tell": 1}, "mean_difference": 0.111, "mean_absolute_difference_as_percent_of_the_mean_size": 15.0, "mean_absolute_difference_in_changes_between_members_as_percent_of_their_mean_size": 39.2}}}, {"quantity": "the barrier, as the rise from the reactants to the highest of them, the top and the products, in eV", "methods_and_checks": ["Plane-wave PAW DFT. rev-vdW-DF2 made the structures and vibrations, from starts that learned potentials proposed, and r²SCAN+rVV10, optB88-vdW and RPBE are single points on those structures. optB88-vdW is close kin to rev-vdW-DF2, so their agreement shows little, and RPBE has no dispersion, so it binds large fragments too weakly. A star marks what is adsorbed. Each fragment is alone in its cell on a clean face, where a film that grows is crowded and rough. Energies are electronic, with no zero-point energy unless they say so. Against 15 barriers of small molecules on Ru, Rh, Ir and NiAl, derived from measurements (three are those of functionals that match molecular beams, one of them RPBE), the mean absolute error was 0.41 eV (46% of the mean size) in rev-vdW-DF2, 0.50 (55%) in r²SCAN+rVV10, 0.35 (39%) in optB88-vdW and 0.16 (18%) in RPBE. On average rev-vdW-DF2 put the 7 from the gas 0.56 eV (77%) too low, the 5 splittings on the surface 0.29 eV (31%) too low and the 3 recombinations 0.28 eV (22%) too high. In rev-vdW-DF2, 29 differences between them of over 0.2 eV (0.87 on average) were 58% off, and 86% had the right sign. So rev-vdW-DF2 missed our pass mark (0.2 eV and 25%, with differences under 50% off and 85% right in sign). RPBE met it. Trends between faces are barely tested. No measured case had a halogen, a precursor or a large ligand, or was on Mo or a silicide. No measured case had B, Si, P, a bare cluster or a C–C scission, and the error in an energy of formation grows with each atom."], "members": [{"member": "Ir(111)", "rev-vdW-DF2": 0.8, "r²SCAN+rVV10": 0.72, "optB88-vdW": 0.85, "RPBE": 1.03}, {"member": "Ir(211)", "rev-vdW-DF2": 0.6, "r²SCAN+rVV10": 0.5, "optB88-vdW": 0.52, "RPBE": 0.45}, {"member": "Mo(110)", "rev-vdW-DF2": 0.42, "r²SCAN+rVV10": 0.44, "optB88-vdW": 0.4, "RPBE": 0.42}, {"member": "Mo(321)", "rev-vdW-DF2": 0.02, "r²SCAN+rVV10": 0.02, "optB88-vdW": 0.04, "RPBE": 0.0}, {"member": "Rh(111)", "rev-vdW-DF2": 0.71, "r²SCAN+rVV10": 0.63, "optB88-vdW": 0.78, "RPBE": 1.05}, {"member": "Rh(211)", "rev-vdW-DF2": 0.24, "r²SCAN+rVV10": 0.29, "optB88-vdW": 0.26, "RPBE": 0.37}, {"member": "Ru(0001)", "rev-vdW-DF2": 0.45, "r²SCAN+rVV10": 0.31, "optB88-vdW": 0.54, "RPBE": 0.8}, {"member": "Ru(10-15)", "rev-vdW-DF2": 0.21, "r²SCAN+rVV10": 0.27, "optB88-vdW": 0.2, "RPBE": 0.13}], "agreement": {"margin": 0.05, "all methods but RPBE": {"on_each_member's_sign": {"agree": 7, "disagree": 0, "too_close_to_tell": 1}, "on_each_pair's_order": {"agree": 23, "disagree": 1, "too_close_to_tell": 4}}, "all methods": {"on_each_member's_sign": {"agree": 7, "disagree": 0, "too_close_to_tell": 1}, "on_each_pair's_order": {"agree": 20, "disagree": 2, "too_close_to_tell": 6}}, "r²SCAN+rVV10 against rev-vdW-DF2": {"on_each_member's_sign": {"agree": 7, "disagree": 0, "too_close_to_tell": 1}, "on_each_pair's_order": {"agree": 24, "disagree": 0, "too_close_to_tell": 4}, "mean_difference": -0.0338, "mean_absolute_difference_as_percent_of_the_mean_size": 15.4, "mean_absolute_difference_in_changes_between_members_as_percent_of_their_mean_size": 27.9}, "optB88-vdW against rev-vdW-DF2": {"on_each_member's_sign": {"agree": 7, "disagree": 0, "too_close_to_tell": 1}, "on_each_pair's_order": {"agree": 25, "disagree": 0, "too_close_to_tell": 3}, "mean_difference": 0.0175, "mean_absolute_difference_as_percent_of_the_mean_size": 10.4, "mean_absolute_difference_in_changes_between_members_as_percent_of_their_mean_size": 20.1}, "RPBE against rev-vdW-DF2": {"on_each_member's_sign": {"agree": 7, "disagree": 0, "too_close_to_tell": 1}, "on_each_pair's_order": {"agree": 22, "disagree": 1, "too_close_to_tell": 5}, "mean_difference": 0.1, "mean_absolute_difference_as_percent_of_the_mean_size": 37.7, "mean_absolute_difference_in_changes_between_members_as_percent_of_their_mean_size": 71.4}}}]}